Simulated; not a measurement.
{"formula": "Mn3Al2Si3", "space_group": "P-1", "property": "magnetic moments under pressure", "method": {"name": "r²SCAN, from cells of slightly less and more volume with the shape and atoms relaxed, at 0 K", "program": "dft", "known_error": "In our tests of r²SCAN on three strongly magnetic metals, the net moment's fall with pressure was within 12% of the measured one in two of them, but three times too small in YFe₂, and in 29 crystals whose d ln m/d ln V was 1 or more, another meta-GGA found no magnetic order in half, and typically differed by a factor of two in the rest."}, "notes": ["r²SCAN can give V, Cr or Mn moments that are too large, or that the real metal lacks, and may then make it far too soft. In one test, on ten metals in which a third or more of the atoms were of those elements and had at least 1 μB, three bulk moduli were 24 to 43% below the measured ones, and the rest within 18%.", "The remaining notes are on the crystal's structure and ground state.", "r²SCAN can give a metal moments that are too large, or that the real one lacks, and can choose the wrong order."], "caution": "The crystal's structure or ground state is in some doubt; see the notes after the results.", "structure": {"cell": {"a": 4.698, "b": 6.312, "c": 7.54, "alpha": 99.7, "beta": 106.91, "gamma": 101.34}, "sites": [["Mn", "2i", 0.0201, 0.3006, 0.4077], ["Mn", "2i", 0.1263, 0.3269, 0.0625], ["Mn", "2i", 0.3867, 0.0451, 0.2292], ["Al", "2i", 0.0783, 0.6617, 0.275], ["Al", "2i", 0.4084, 0.6787, 0.0213], ["Si", "2i", 0.1658, 0.9882, 0.8817], ["Si", "2i", 0.2754, 0.046, 0.5278], ["Si", "2i", 0.4541, 0.5645, 0.6525]], "relaxed_in": "r²SCAN", "starting_structure": "a guess, made by putting other elements into another crystal's structure, and relaxing or resizing it with learned potentials"}, "values": {"log_moment_slope_with_log_volume": 2.89, "hydrostatic_bulk_modulus_GPa": 130}, "ground_state": {"method": "r²SCAN", "program": "dft", "energy_above_hull_meV_per_atom": 78, "magnetic_order": "antiferromagnetic"}, "notes_on_the_results": {"notes": ["With 2% less and more volume (steps of 0.02 in ln V), and the shape and atoms relaxed, in the same magnetic order, the pressure changes by +2.78 and −2.41 GPa, which is a bulk modulus of 130 GPa. Each 1% of volume changes a by 0.34%, b by 0.32% and c by 0.38%, and the angles too.", "The integral of the spin density's size, which is 0.77 μB per atom, changes by −5.55% when squeezed and by +6.01% when stretched, so d ln m/d ln V is 2.89.", "The remaining notes are on the crystal's structure and ground state.", "Against the structure on which the magnetic orders were first compared, the lowest one's relaxation strains the crystal by up to 3.7% and shifts atoms by up to 0.42 Å."]}, "run_times": {"this_property": ["r²SCAN relaxation in a fixed cell, 11 runs (32 atoms, 252 k-points, spin-polarised): from 1.9 min (2 steps) to 3.9 min (7 steps) on 16 vCPUs (AMD EPYC), summing to 34 min."]}}